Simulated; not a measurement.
{"formula": "RuSi", "space_group": "P2_13", "property": "surface energy and band edges", "of": {"face": "(1 1 0)", "termination": "Si, with RuSi at 0.58 Å beneath it as cut"}, "method": {"name": "r²SCAN on a slab, with HSE06 for the band edges that are marked so", "program": "dft", "known_error": "In our tests on ten faces, ionisation energies were on average 0.4 eV off in HSE06 and 0.8 in r²SCAN, and up to 1.1 and 1.7 too low (MgO), and seven faces' affinities 0.3 and 0.4 eV off on average, and up to 0.9 and 1.2; the surface energy is untested."}, "notes": ["The band edges given are the crystal's own.", "The surface stress is rough: in our test on one face of a metal, it went from 0.8 to 1.9 N/m with the mesh and the thickness.", "The cut breaks 31.9 Ru–Si (2.38 to 2.70 Å) and 12.8 Ru–Ru (2.88 Å) bonds per nm², for the two new faces together.", "The slab is bare and stoichiometric. A learned potential (PET-OMat) chose its cut and starting positions, from which r²SCAN relaxed it, with its middle held. A reconstruction may have been missed.", "The remaining notes are on the crystal's structure and ground state.", "In an intermetallic compound, boride, carbide or silicide of a transition metal, the gap in r²SCAN can be too wide as well as too narrow."], "caution": "Some of these results are doubtful; see the notes after them.", "values": {"surface_energy_J_per_m2": 2.38, "ionisation_energy_eV": 5.24, "electron_affinity_eV": 4.94, "ionisation_energy_hse06_eV": 5.23, "electron_affinity_hse06_eV": 4.49, "work_function_eV": 5.19, "gap_at_face_eV": 0.0, "tensile_surface_stress_averaged_over_directions_N_per_m": 3.2, "outer_atoms_move_out_from_slab_middle_A": {"Si": -0.1}}, "structure": {"cell": {"a": 4.705}, "sites": [["Ru", "4a", 0.1205, 0.1205, 0.1205], ["Si", "4a", 0.4123, 0.4123, 0.4123]], "relaxed_in": "r²SCAN", "starting_structure": "a calculated one from the Materials Project", "slab": {"atoms": 48, "thickness_A": 20.0, "surface_cell": {"a": 4.7, "b": 6.65, "gamma": 90.0}}}, "ground_state": {"method": "r²SCAN", "program": "dft", "energy_above_hull_meV_per_atom": 0, "magnetic_order": "none"}, "notes_on_the_results": {"notes": ["The face has states of its own at the Fermi level. Moments or a larger reconstruction could open a gap and lower the energy.", "The band edges in HSE06 rest on its gap for the crystal, of 0.74 eV. In our tests on eight semiconductors of Ru or Ir, HSE06's gaps were 0.3 eV wider than measured on average, and r²SCAN's were the nearer in six.", "HSE06 was run on a mesh that is coarse for a slab with no gap, so its band edges are less sure."]}, "run_times": {"this_property": ["The learned potential PET-OMat, screening and relaxations of candidate slabs, 3 runs (at most 128 atoms): from 48 s (1 face) to 2.2 min (8 faces) on 16 vCPUs (AMD EPYC), summing to 4.0 min.", "r²SCAN relaxation in a fixed cell, 12 runs (cell with vacuum): from 41 s (24 atoms, 25 k-points, 6 steps) to 46 min (96 atoms, 24 k-points, 4 steps) on 16 vCPUs, summing to 80 min.", "r²SCAN single point, 15 runs: from 12 s (32 atoms, 20 k-points, cell with vacuum) to 15 min (96 atoms, 45 k-points, cell with vacuum) on 16 vCPUs, summing to 57 min.", "r²SCAN single point, 7 runs: from 28 s (8 atoms, 325 k-points) to 2.9 min (8 atoms, 1,944 k-points) on 4 vCPUs, summing to 8.6 min.", "HSE06 single point with band energies, 3 runs (8 atoms, 128 k-points): from 18 s (bands at 3 k-points) to 85 s (bands at 10 k-points) on 16 vCPUs (AMD EPYC), summing to 2.4 min.", "r²SCAN single point with band energies, 2 runs (8 atoms, bands at 1 k-point): 4 s (128 k-points) and 5 s (250 k-points) on 4 vCPUs (AMD EPYC).", "HSE06 single point, 3 runs (cell with vacuum): from 3.9 min (24 atoms, 25 k-points) to 11 min (32 atoms, 20 k-points) on 16 vCPUs, summing to 23 min.", "HSE06 single point (64 atoms, 8 k-points, cell with vacuum): 34 min on 32 vCPUs (AMD EPYC).", "Together these used 63 vCPU-hours.", "These runs were for 4 cuts of its faces together."]}}